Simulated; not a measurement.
{"formula": "Ba8Sn4S15", "space_group": "Pca2_1", "property": "a calculation that gave no result", "of": "relaxed structure and ground state", "method": {"name": "SCAN", "program": "VASP 6.6.1", "in_general": "The crystal is relaxed with density functional theory in VASP, a plane-wave PAW code, using SCAN, a meta-GGA functional, with spin. DFT starts from a learned potential's guess (PET-MAD or PET-OMat) where that lies near the starting structure, and from the starting structure too where the guess goes far. A few collinear magnetic orders are tried wherever a moment survives, and the relaxation keeps the starting symmetry unless such an order lowers it. All this is at 0 K, for perfectly ordered crystals, without zero-point energy, spin–orbit coupling, a Hubbard U or long-range dispersion forces. VASP gives the energies, forces and stresses, and our own optimiser moves the atoms and the cell, with the stress corrected for the finite cutoff."}, "notes": ["Its times may leave out other runs that it had begun."], "structure": {"relaxed_in": null, "starting_structure": "a measured one from the Crystallography Open Database", "before_relaxation": {"space_group": "Pca2_1", "cell": {"a": 28.715, "b": 8.508, "c": 25.367}, "sites": [["Ba", "4a", 0.0126, 0.155, 0], ["Ba", "4a", 0.0182, 0.5545, 0.1428], ["Ba", "4a", 0.0201, 0.0617, 0.3128], ["Ba", "4a", 0.0239, 0.3533, 0.4631], ["Ba", "4a", 0.1069, 0.7438, 0.3759], ["Ba", "4a", 0.1172, 0.7947, 0.7213], ["Ba", "4a", 0.1237, 0.4208, 0.9069], ["Ba", "4a", 0.1281, 0.292, 0.7212], ["Ba", "4a", 0.1313, 0.9082, 0.1941], ["Ba", "4a", 0.1314, 0.9448, 0.5412], ["Ba", "4a", 0.1374, 0.394, 0.2546], ["Ba", "4a", 0.1377, 0.7536, 0.0368], ["Ba", "4a", 0.2237, 0.5648, 0.4554], ["Ba", "4a", 0.225, 0.084, 0.9904], ["Ba", "4a", 0.242, 0.4481, 0.1246], ["Ba", "4a", 0.248, 0.9487, 0.3218], ["Sn", "4a", 0.0038, 0.0591, 0.1528], ["Sn", "4a", 0.0069, 0.5638, 0.306], ["Sn", "4a", 0.1179, 0.3267, 0.0725], ["Sn", "4a", 0.122, 0.9118, 0.8902], ["Sn", "4a", 0.1266, 0.4293, 0.5622], ["Sn", "4a", 0.1437, 0.1656, 0.403], ["Sn", "4a", 0.2374, 0.4333, 0.8101], ["Sn", "4a", 0.2435, 0.9207, 0.6379], ["S", "4a", 0.019, 0.2703, 0.8754], ["S", "4a", 0.0418, 0.0651, 0.7185], ["S", "4a", 0.0433, 0.7652, 0.6038], ["S", "4a", 0.0449, 0.5318, 0.7425], ["S", "4a", 0.049, 0.8962, 0.0959], ["S", "4a", 0.0572, 0.7427, 0.8804], ["S", "4a", 0.0585, 0.493, 0.0175], ["S", "4a", 0.0601, 0.207, 0.201], ["S", "4a", 0.0618, 0.3917, 0.348], ["S", "4a", 0.0639, 0.257, 0.5784], ["S", "4a", 0.0655, 0.0273, 0.4373], ["S", "4a", 0.0646, 0.71, 0.2578], ["S", "4a", 0.1063, 0.6027, 0.4906], ["S", "4a", 0.114, 0.0793, 0.9661], ["S", "4a", 0.1334, 0.5503, 0.1401], ["S", "4a", 0.1372, 0.0476, 0.3097], ["S", "4a", 0.143, 0.0451, 0.8121], ["S", "4a", 0.154, 0.5554, 0.6393], ["S", "4a", 0.1642, 0.5537, 0.7987], ["S", "4a", 0.1698, 0.037, 0.6505], ["S", "4a", 0.1839, 0.4257, 0.015], ["S", "4a", 0.1883, 0.7699, 0.9224], ["S", "4a", 0.1893, 0.9266, 0.4327], ["S", "4a", 0.1919, 0.2851, 0.5299], ["S", "4a", 0.1932, 0.0919, 0.1142], ["S", "4a", 0.199, 0.6047, 0.3312], ["S", "4a", 0.2326, 0.2789, 0.8884], ["S", "4a", 0.235, 0.7611, 0.2101], ["S", "4a", 0.2425, 0.7746, 0.5566], ["S", "4a", 0.2443, 0.267, 0.2382]]}}, "notes_on_the_results": {"notes": ["It was stopped before it finished."]}, "run_times": {"this_calculation": ["The learned potential PET-MAD, first guess at the structure, which DFT may not use (216 atoms): 28 s on 4 vCPUs (Intel Xeon).", "VASP, SCAN single point (216 atoms, 3 k-points, spin-polarised, light settings): 4.3 h on 32 vCPUs (Intel Xeon).", "The learned potential PET-OMat, finite-difference Hessian to precondition DFT's relaxation (216 atoms): 1.8 min on 4 vCPUs (Intel Xeon).", "VASP, SCAN relaxation, unfinished (216 atoms, 3 k-points): 5.0 h on 32 vCPUs (AMD EPYC).", "Together these used 298 vCPU-hours."]}}